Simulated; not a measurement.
{"formula": "GaCmI", "space_group": "P-3m1", "property": "relaxed structure and formation energy", "method": {"name": "r²SCAN+rVV10", "program": "dft", "known_error": "On compounds of Pa to Cm in our tests, with or without rVV10, it missed over 50 measured formation enthalpies by 0.07 to 0.08 eV per atom and 147 volumes by 2.2% on average."}, "notes": ["DFT took every step of the relaxation. No distortion of lower symmetry was looked for, except any that an order of spins or orbitals brings, so the crystal may be unstable against one.", "The values with spin–orbit coupling rest on a further run, with no atom moved and the spins started along c. All the others leave it out. With Pa to Cm we haven't tested the coupling's effect on the formation energy against measurement, and it can differ much between functionals and between programs.", "The hull is built from a list of measured and predicted phases of these elements, in the same method. Most of those were relaxed by a learned potential and then loosely by DFT, which in a few left the potential's cell as it was.", "In our tests the cohesive energies of Th to Cm missed by up to 1 eV per atom.", "The density takes Cm's mass number as 247.", "Our list of phases has no other structure of this formula, so none was compared.", "Nearly all the compounds of Cm from which the hull is built are copies of like elements' compounds, so a missing competing phase is likelier than usual.", "Curium has no stable isotope, so this crystal is radioactive.", "Without a U, r²SCAN+rVV10 can turn an insulating oxide or halide with moments into a metal."], "caution": "Some of these results are doubtful; see the notes after them.", "values": {"formation_energy_eV_per_atom": -1.103, "energy_above_hull_meV_per_atom": 0, "cohesive_energy_eV_per_atom": 3.98, "band_gap_eV": 0.0, "states_at_fermi_level_per_eV_per_atom": 0.07, "unenhanced_sommerfeld_coefficient_mJ_per_K2_per_mol_of_atoms": 0.16, "density_g_per_cm3": 8.27, "volume_Å3_per_atom": 29.69, "magnetic_order": "antiferromagnetic", "kind_of_order_is_decided_in_this_method": true, "net_moment_μB_per_formula_unit": 0.0, "formation_energy_with_spin_orbit_eV_per_atom": -1.08, "band_gap_with_spin_orbit_eV": 0.0, "states_at_fermi_level_with_spin_orbit_per_eV_per_atom": 0.08, "dimensions_of_bonding": 2, "is_polar": false, "nearest_neighbours_Å": {"Ga–Ga": 2.52, "Ga–Cm": 2.98, "Cm–I": 3.18}, "neighbours": {"Ga": "3 Ga at 2.52 Å and 6 Cm (3 at 2.98 and 3 at 3.40 Å)", "Cm": "6 Ga (3 at 2.98 and 3 at 3.40 Å) and 3 I at 3.18 Å", "I": "3 Cm at 3.18 Å [ICm₃ trigonal pyramid]"}, "lowest_mixture_of_other_formulas": [{"formula": "CmGa2", "space_group": "P6/mmm", "share_of_atoms": 0.5, "formation_energy_eV_per_atom": -0.663, "structure_is_by_analogy": true}, {"formula": "CmI2", "space_group": "R3m", "share_of_atoms": 0.5, "formation_energy_eV_per_atom": -1.419, "structure_is_by_analogy": true}], "energy_above_that_mixture_meV_per_atom": -62}, "structure": {"cell": {"a": 4.208, "c": 11.616}, "sites": [["Ga", "2d", "1/3", "2/3", 0.0286], ["Cm", "2c", 0, 0, 0.1766], ["I", "2d", "1/3", "2/3", 0.6465]], "relaxed_in": "r²SCAN+rVV10", "before_relaxation": {"source": "a calculated one, made by putting other elements into a structure from the Materials Project or the Crystallography Open Database, with its cell estimated from like compounds, by learned potentials and a fit to DFT's volumes", "space_group": "P-3m1", "cell": {"a": 4.228, "c": 11.847}, "sites": [["Ga", "2d", "1/3", "2/3", 0.0265], ["Cm", "2c", 0, 0, 0.1724], ["I", "2d", "1/3", "2/3", 0.6565]]}}, "notes_on_the_results": {"notes": ["The states at the Fermi level are averaged over about 0.1 eV. Its bands overlap so little that this average may be what gives it most of them, so they and the Sommerfeld coefficient are only rough.", "Through its 3 I, Cm shares corners with 6 Cm (Cm–I–Cm 83°). That count leaves out Ga.", "The strongest bonds, judged by their lengths, form layers, and the shortest contact between those is I–I at 4.18 Å.", "The formation energy is relative to α-Ga, antiferromagnetic distorted double hcp Cm and solid I₂.", "The relaxed crystal is itself among the listed phases, one built by analogy with a form of GdGaI.", "In its magnetic order, a distortion strains the crystal by up to 0.3%, which is averaged out in the structure that is given.", "It has no gap, as the valence and conduction bands overlap, by at least 0.03 eV.", "With spin–orbit coupling it has no gap, as the valence and conduction bands overlap by at least 0.06 eV. Without it there is none, as they overlap by at least 0.03 eV. The two overlaps come from different k-points, so a change in them needn't all be the coupling's.", "r²SCAN+rVV10 can choose the wrong magnetic order in a metal."]}, "run_times": {"relaxation_and_ground_state": ["r²SCAN+rVV10 single point, 5 runs (6 atoms, spin-polarised): from 16 s (300 k-points, light settings) to 60 s (72 k-points) on 4 vCPUs, summing to 2.3 min.", "r²SCAN+rVV10 single point, 10 runs (spin-polarised, light settings): from 11 s (12 atoms, 144 k-points) to 1.9 min (24 atoms, 72 k-points) on 16 vCPUs, summing to 6.4 min.", "r²SCAN+rVV10 relaxation, 6 runs (spin-polarised): from 57 s (6 atoms, 576 k-points, 4 steps) to 2.6 min (12 atoms, 135 k-points, 10 steps) on 16 vCPUs, summing to 8.0 min.", "r²SCAN+rVV10 single point with band energies, 2 runs (12 atoms, 288 k-points, spin-polarised): 47 s (bands at 30 k-points) and 90 s (bands at 215 k-points) on 16 vCPUs (AMD EPYC).", "r²SCAN+rVV10 single point with density of states (12 atoms, 64 k-points, 512-point k-mesh for the density of states, spin-polarised): 30 s on 16 vCPUs (AMD EPYC).", "r²SCAN+rVV10+SOC single point with density of states (12 atoms, 64 k-points, 512-point k-mesh for the density of states): 5.6 min on 16 vCPUs (AMD EPYC).", "r²SCAN+rVV10+SOC single point with band energies (12 atoms, 64 k-points, bands at 12 k-points): 6.0 min on 16 vCPUs (Intel Xeon).", "Together these used 7.8 vCPU-hours."]}}